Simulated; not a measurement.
{"property": "core-level binding energies and their shifts (XPS)", "surface": "bare β-Si₃N₄(0001)", "species": "ZnEt2 (diethylzinc), after a reaction on the surface. It is split into C2H5Zn (bonded to the surface's N and Si) and C2H5 (bonded to the surface's Si). Within the adsorbate 1 Zn–C bond opened.", "structure_from": "r²SCAN+rVV10 in our DFT code relaxed it, after a search with a learned potential. That search was for the whole adsorbate and met this product on the way, so other products may lie lower, and the barrier to it wasn't calculated. In that functional it lies at -4.42 eV from the clean slab and the free adsorbate.", "series": ["Core levels of the products of the adsorption of ZnEt2 on β-Si₃N₄(0001), changing how the surface is ended"], "slab": "The slab was cut from the bulk crystal, with five atomic planes. Its lowest layers are held at the bulk's places, and their cut bonds are capped with H. Its top was annealed with the learned potential PET-MAD-S 1.6, and r²SCAN+rVV10 then chose among several forms. Here its cell has 45 Si, 60 N, 28 H, Zn and 4 C in all, on 1.50 nm², which makes 0.67 of the added species per nm². This is the cleaved face, whose threefold Si and twofold N atoms have states in the gap. The crystal's own narrow channels run straight through the slab, to its held back. The clean face is metastable, as a rearranged form of a slab of 123 atoms lies about 1.5 eV lower in r²SCAN+rVV10.", "definition": "A binding energy is the energy that takes one electron out of that atom's core shell, with the other electrons relaxed and the nuclei held, as in the main line of an X-ray photoelectron spectrum (XPS). It counts from the clean face's vacuum level, with the substrate's own lines held where they are on the clean face, as spectra are aligned in practice. A measured spectrum counts from the sample's Fermi level, and so lies several eV lower, so it's the distances between the lines here, the substrate's included, that compare with one. A shift is this line less the other, so that a positive one is a higher binding energy. Its initial-state part is the change in the depth of the shell's Kohn–Sham level without a hole, and its final-state part is the rest, which is negative where the hole is better screened. Satellites, multiplets and vibrations are left out.", "method": "Plane-wave PAW DFT in VASP 6.6.1, in r²SCAN, HSE06 and PBEsol, all on that one structure, with a cutoff of 450 eV, real-space projectors, Gaussian smearing of 0.05 eV, the Γ point, and the Coulomb kernel cut off across the vacuum. The PAW files are Si_GW, N_GW, H, Zn and C. Each energy is the difference of two self-consistent total energies, with and without the hole (ΔSCF). The hole is spherical and has no spin, and the rest of the core is frozen. The runs have no spin. The electron leaves the slab. Our own classical correction turns the thin slab, with a hole in every cell, into a thick solid with one hole. It treats the hole as a charge in a layered dielectric (after Komsa and Pasquarello, Phys. Rev. Lett. 110, 095505, 2013), whose permittivity is the slab's own answer to a field in r²SCAN. With a hole the bands' fillings are held, with few or no empty bands, so VASP's warnings of too few bands and of their order are expected. The energy is minimised until a step gains under 3 meV, or for at most 16 steps (twice, if those still gain over 30), in PBEsol from the ground state's orbitals, and then in each other functional from the last one's. That aims at the state which grows out of the ground state, though where the hole pulls an empty level down, electrons can drift into it. Charges are Bader's, from critic2, and count the hole's own. They're only a rough guide to a shift, since a hole makes its atom's basin swell, and the border between two atoms of one element moves easily. So a species' gain of Bader electrons overstates what the hole draws from the slab, most of all where its atom is bonded to the surface. A bond here is a distance within about 0.4 Å of the sum of two covalent radii.", "scale": "The calculation gives only differences, so each functional is made to match one measured line of each element, which no shift depends on: Zn 2p3/2 at 1021.8 eV from the Fermi level in zinc (as given by the X-Ray Data Booklet), with HSE06 made to match r²SCAN on ZnMe2 gas instead; C 1s at 290.84 eV in CH4 gas (as given by Wang and Chong, 2025); Si 2p3/2 at 107.1 eV in SiH4 gas (our estimate from the 107.3 eV that Ozaki et al., 2016 give for Si 2p, which we take for the doublet's centre); N 1s at 405.52 eV in NH3 gas (as given by Jana and Herbert, 2023). ", "known_errors": "Our lab check was on OH, water and small molecules on oxides, half of them on TiO₂. r²SCAN missed 14 measured shifts between two lines of one element in one sample by 0.30 eV on average, or 11% of their mean size (HSE06 by 0.31 eV and PBEsol by 0.29 eV), and by 1.1 at most, and had the right sign in 14 of the 14 of 0.2 eV or more. It missed 4 distances between lines of unlike elements by 0.34 eV on average, or 0.16% (HSE06 by 0.26 eV and PBEsol by 0.53 eV), and by 0.5 at most. That met our own marks. It had no case like this one, with such a species on this sort of substrate, so these values' errors may be larger. The scale of Zn is set in a metallic crystal, and carries over to other materials less well. On such scales r²SCAN's binding energies of gases were off from measurements by -0.1 to +0.1 eV for Sn, -1.2 to -0.3 eV for Ti, -1.1 to -0.3 eV for Cr, +0.3 to +0.4 eV for Fe and +0.2 to +0.9 eV for Co (at most 0.3%), and no other element was tested. A distance between such a line and another element's has that error too, and shifts between like compounds should be surer. On the molecules by which we chose the PAW files, r²SCAN's shifts differed on average from those of all-electron PySCF, whose whole core relaxes, by 0.14 eV for Zn (6%; 3 molecules; 0.29 eV in the final-state part alone), 0.05 eV for C (1%; 10 molecules; 0.03 eV in the final-state part alone), 0.18 eV for Si (7%; 6 molecules; 0.11 eV in the final-state part alone) and 0.04 eV for N (1%; 8 molecules; 0.02 eV in the final-state part alone). In tests on a few insulators and semiconductors, a line moved by 0.03 eV on average and 0.16 at most with the holes twice as far apart, at the same coverage (21 holes, in PBEsol); by 0.03 eV on average and 0.10 at most with a thicker slab (9 holes, in PBEsol); by 0.01 eV on average and 0.08 at most with a finer k-mesh (15 holes, in PBEsol); by 0.03 eV on average and 0.13 at most with a cutoff of 600 eV and exact projectors (9 holes, in r²SCAN). Between our thin slabs of one compound, the distance of the substrate's own lines from each other varies by up to about 0.4 eV (0.7 in SrTiO₃). No shift of a surface species from a free molecule was checked against measurements, and such a one also has the error of the face's vacuum level. The lines are for this coverage, and include the field of the species in the other cells. In three PBEsol tests outside metals, a quarter of the coverage moved a line by 0.14 to 0.37 eV, or 14 to 27% of the species' change to the vacuum level. A line also depends on its structure: bonds 0.02 Å shorter moved one molecule's Hf 4f by 0.22 eV.", "substrate": {"about": "Its own lines are of a hole on one atom near the clean slab's middle, which is only 3 Å under its outermost atoms, moved by their initial-state shifts to the mean of that element's atoms there.", "binding_energy_eV": {"Si 2p3/2": {"r²SCAN": 106.81, "HSE06": 106.81, "PBEsol": 106.73}, "N 1s": {"r²SCAN": 402.64, "HSE06": 402.66, "PBEsol": 402.81}}, "standard_deviation_of_those_atoms'_levels_in_r²SCAN_eV": {"Si": 0.15, "N": 0.25}, "electronic_permittivity_in_the_slab's_middle_in_r²SCAN": 4.3, "change_of_the_vacuum_level_from_the_clean_face's_in_r²SCAN_eV": -0.67}, "lines": [{"line": "Zn 2p3/2", "atom": "Zn1", "which_is": "Zn in C2H5Zn, bonded to C, and to 3 N and Si of the surface", "atoms_like_it_with_itself": 1, "bond_lengths_ang": {"C": [2.38], "surface N": [1.95, 2.17, 2.27], "surface Si": [2.53]}, "height_over_the_clean_face's_outermost_heavy_atom_ang": 0.4, "doubt": "Its energy was slow to settle, probably as electrons drifted into a level that the hole pulls down. So every functional's value may include some or all of that transfer, and a measured line may be split, or lie higher. ", "binding_energy_eV": {"r²SCAN": 1028.54, "HSE06": 1028.7, "PBEsol": 1028.36}, "shifts": [{"from": "free ZnEt2's Zn bonded to 2 C", "eV": {"r²SCAN": 0.12, "HSE06": 0.29, "PBEsol": -0.01}, "initial-state_part_in_r²SCAN_eV": 1.3, "final-state_part_in_r²SCAN_eV": -1.18}], "in_r²SCAN": {"bader_charge_without_and_with_the_hole_e": [1.16, 1.61], "species'_gain_of_bader_electrons_with_the_hole": 0.44, "correction_for_the_hole's_images_already_included_eV": 1.9}}, {"line": "C 1s", "atom": "C2", "which_is": "C in C2H5, bonded to 2 H and C, and to Si of the surface", "atoms_like_it_with_itself": 1, "bond_lengths_ang": {"H": [1.09, 1.1], "C": [1.53], "surface Si": [1.86]}, "height_over_the_clean_face's_outermost_heavy_atom_ang": 1.5, "binding_energy_eV": {"r²SCAN": 288.99, "HSE06": 289.02, "PBEsol": 289.13}, "shifts": [{"from": "free ZnEt2's C bonded to 2 H, C and Zn", "eV": {"r²SCAN": -0.47, "HSE06": -0.45, "PBEsol": -0.49}, "initial-state_part_in_r²SCAN_eV": 0.49, "final-state_part_in_r²SCAN_eV": -0.96}], "in_r²SCAN": {"bader_charge_without_and_with_the_hole_e": [-0.66, -1.38], "species'_gain_of_bader_electrons_with_the_hole": 0.22, "correction_for_the_hole's_images_already_included_eV": 2.11}}, {"line": "C 1s", "atom": "C3", "which_is": "C in C2H5Zn, bonded to 2 H, C and Zn, and to Si of the surface", "atoms_like_it_with_itself": 1, "bond_lengths_ang": {"H": [1.09, 1.13], "C": [1.54], "Zn": [2.38], "surface Si": [1.95]}, "height_over_the_clean_face's_outermost_heavy_atom_ang": 1.5, "binding_energy_eV": {"r²SCAN": 290.19, "HSE06": 290.27, "PBEsol": 290.26}, "shifts": [{"from": "free ZnEt2's C bonded to 2 H, C and Zn", "eV": {"r²SCAN": 0.73, "HSE06": 0.8, "PBEsol": 0.65}, "initial-state_part_in_r²SCAN_eV": 2.06, "final-state_part_in_r²SCAN_eV": -1.33}], "in_r²SCAN": {"bader_charge_without_and_with_the_hole_e": [-0.65, -1.32], "species'_gain_of_bader_electrons_with_the_hole": 0.34, "correction_for_the_hole's_images_already_included_eV": 2.08}}, {"line": "C 1s", "atom": "C4", "which_is": "C in C2H5, bonded to 3 H and C", "atoms_like_it_with_itself": 1, "bond_lengths_ang": {"H": [1.09, 1.09, 1.09], "C": [1.53]}, "height_over_the_clean_face's_outermost_heavy_atom_ang": 2.1, "binding_energy_eV": {"r²SCAN": 289.78, "HSE06": 289.79, "PBEsol": 289.8}, "shifts": [{"from": "free ZnEt2's C bonded to 3 H and C", "eV": {"r²SCAN": -0.59, "HSE06": -0.58, "PBEsol": -0.61}, "initial-state_part_in_r²SCAN_eV": 0.55, "final-state_part_in_r²SCAN_eV": -1.14}], "in_r²SCAN": {"bader_charge_without_and_with_the_hole_e": [0.0, -1.1], "species'_gain_of_bader_electrons_with_the_hole": 0.15, "correction_for_the_hole's_images_already_included_eV": 2.21}}, {"line": "C 1s", "atom": "C5", "which_is": "C in C2H5Zn, bonded to 3 H and C", "atoms_like_it_with_itself": 1, "bond_lengths_ang": {"H": [1.09, 1.09, 1.09], "C": [1.54]}, "height_over_the_clean_face's_outermost_heavy_atom_ang": 2.6, "binding_energy_eV": {"r²SCAN": 290.28, "HSE06": 290.3, "PBEsol": 290.29}, "shifts": [{"from": "free ZnEt2's C bonded to 3 H and C", "eV": {"r²SCAN": -0.09, "HSE06": -0.08, "PBEsol": -0.12}, "initial-state_part_in_r²SCAN_eV": 1.13, "final-state_part_in_r²SCAN_eV": -1.22}], "in_r²SCAN": {"bader_charge_without_and_with_the_hole_e": [0.01, -1.09], "species'_gain_of_bader_electrons_with_the_hole": 0.22, "correction_for_the_hole's_images_already_included_eV": 2.25}}, {"line": "Si 2p3/2", "atom": "Si6", "which_is": "surface Si bonded to 4 N, and to Zn of the species", "atoms_like_it_with_itself": 1, "bond_lengths_ang": {"N": [1.7, 1.72, 1.74, 1.76], "species Zn": [2.53]}, "height_over_the_clean_face's_outermost_heavy_atom_ang": -1.8, "binding_energy_eV": {"r²SCAN": 106.99, "HSE06": 107.01, "PBEsol": 106.91}, "shifts": [{"from": "the substrate's own line", "eV": {"r²SCAN": 0.18, "HSE06": 0.2, "PBEsol": 0.18}, "initial-state_part_in_r²SCAN_eV": 0.24, "final-state_part_in_r²SCAN_eV": -0.06}], "in_r²SCAN": {"bader_charge_without_and_with_the_hole_e": [3.07, 3.01], "correction_for_the_hole's_images_already_included_eV": 1.81}}, {"line": "N 1s", "atom": "N7", "which_is": "surface N bonded to 3 Si, and to Zn of the species", "atoms_like_it_with_itself": 1, "bond_lengths_ang": {"Si": [1.75, 1.76, 1.76], "species Zn": [2.27]}, "height_over_the_clean_face's_outermost_heavy_atom_ang": -1.7, "binding_energy_eV": {"r²SCAN": 402.76, "HSE06": 402.8, "PBEsol": 402.95}, "shifts": [{"from": "the substrate's own line", "eV": {"r²SCAN": 0.12, "HSE06": 0.14, "PBEsol": 0.14}, "initial-state_part_in_r²SCAN_eV": 0.25, "final-state_part_in_r²SCAN_eV": -0.13}], "in_r²SCAN": {"bader_charge_without_and_with_the_hole_e": [-2.26, -1.72], "correction_for_the_hole's_images_already_included_eV": 1.81}}, {"line": "Si 2p3/2", "atom": "Si8", "which_is": "surface Si bonded to 3 N, and to C of the species", "atoms_like_it_with_itself": 2, "bond_lengths_ang": {"N": [1.63, 1.77, 1.81], "species C": [1.95]}, "height_over_the_clean_face's_outermost_heavy_atom_ang": -0.2, "binding_energy_eV": {"r²SCAN": 106.08, "HSE06": 106.11, "PBEsol": 106.06}, "shifts": [{"from": "the substrate's own line", "eV": {"r²SCAN": -0.73, "HSE06": -0.7, "PBEsol": -0.67}, "initial-state_part_in_r²SCAN_eV": -0.7, "final-state_part_in_r²SCAN_eV": -0.03}], "in_r²SCAN": {"bader_charge_without_and_with_the_hole_e": [2.98, 2.65], "range_of_the_like_atoms'_initial-state_shifts_from_this_one_eV": [0.0, 0.21], "correction_for_the_hole's_images_already_included_eV": 1.92}}, {"line": "N 1s", "atom": "N9", "which_is": "surface N bonded to 2 Si, and to Zn of the species", "atoms_like_it_with_itself": 1, "bond_lengths_ang": {"Si": [1.69, 1.73], "species Zn": [1.95]}, "height_over_the_clean_face's_outermost_heavy_atom_ang": -0.2, "binding_energy_eV": {"r²SCAN": 402.12, "HSE06": 402.14, "PBEsol": 402.36}, "shifts": [{"from": "the substrate's own line", "eV": {"r²SCAN": -0.52, "HSE06": -0.52, "PBEsol": -0.45}, "initial-state_part_in_r²SCAN_eV": -0.24, "final-state_part_in_r²SCAN_eV": -0.28}], "in_r²SCAN": {"bader_charge_without_and_with_the_hole_e": [-2.08, -1.6], "correction_for_the_hole's_images_already_included_eV": 1.89}}, {"line": "N 1s", "atom": "N10", "which_is": "surface N bonded to 2 Si, and to Zn of the species", "atoms_like_it_with_itself": 1, "bond_lengths_ang": {"Si": [1.63, 1.74], "species Zn": [2.17]}, "height_over_the_clean_face's_outermost_heavy_atom_ang": -0.2, "binding_energy_eV": {"r²SCAN": 402.8, "HSE06": 402.87, "PBEsol": 402.98}, "shifts": [{"from": "the substrate's own line", "eV": {"r²SCAN": 0.16, "HSE06": 0.21, "PBEsol": 0.17}, "initial-state_part_in_r²SCAN_eV": 0.54, "final-state_part_in_r²SCAN_eV": -0.38}], "in_r²SCAN": {"bader_charge_without_and_with_the_hole_e": [-2.11, -1.63], "correction_for_the_hole's_images_already_included_eV": 1.85}}], "agreement_of_the_functionals": {"shifts_whose_sign_they_agree_on": 8, "shifts_whose_sign_they_disagree_on": 0, "other_shifts_within_0.1_eV_of_zero_in_one_or_more": 2, "their_mean_span": "0.08 eV, or 21% of the shifts' mean size"}, "clean_face's_top_atoms'_binding_energies_in_r²SCAN_eV": ["N bonded to 3 Si, 0.0 Å deep: 404.16", "Si bonded to 3 N, 0.5 Å deep: 107.24", "N bonded to 2 Si, 0.2 Å deep: 401.74", "Si bonded to 4 N, 1.6 Å deep: 106.64", "N bonded to 3 Si, 1.7 Å deep: 402.12", "N bonded to 3 Si, 1.7 Å deep: 402.98"], "structure": {"about": "In Å, with z along the outward normal. The atoms with lines are numbered, and the rest of the species and the slab's nearest atoms follow.", "cell_ang": [[13.158, 0.0, 0.0], [-6.579, 11.395, 0.0], [0.0, 0.0, 21.0]], "atoms": ["Zn1 0.00 0.00 0.00", "C2 0.83 4.06 1.08", "C3 -1.98 0.70 1.12", "C4 2.07 3.46 1.72", "C5 -2.43 1.72 2.18", "Si6 -1.04 -0.81 -2.16", "N7 0.71 -0.65 -2.06", "Si8 -2.33 1.55 -0.59", "N9 0.88 1.63 -0.62", "N10 -1.33 -1.60 -0.63", "H -2.49 1.24 3.16", "H -1.74 2.56 2.25", "H -3.41 2.10 1.92", "H -2.63 -0.17 1.12", "H -1.02 0.30 1.54", "H 2.93 3.47 1.04", "H 2.36 4.00 2.62", "H 1.91 2.41 2.00", "H -0.03 3.97 1.76", "H 0.95 5.13 0.91", "Si -2.21 -2.95 -0.86", "N -3.96 1.68 -0.64", "Si 1.42 0.96 -2.08", "N -1.71 0.75 -2.09", "N -1.50 -1.66 -3.58", "Si 0.29 3.25 -0.51", "Si 1.76 -2.05 -2.04", "N -1.50 3.11 -0.48", "N -3.85 -5.70 -0.65", "N 0.68 -3.42 -2.12", "N 2.66 -2.01 -0.62", "N 3.15 0.70 -2.12", "N -1.40 -4.40 -0.38", "N 0.76 4.10 -2.02", "Si -1.00 -0.85 -5.01", "N 2.68 -2.07 -3.55", "N 0.98 1.78 -3.55", "Si -4.83 1.78 -2.02", "N -3.38 -3.02 -2.08", "Si -2.18 1.58 -3.55", "N 0.72 -0.64 -5.01", "N 5.08 2.21 -0.62", "Si -2.26 4.54 -0.90", "Si -2.51 -3.06 -3.59"]}, "run_times": ["the ground state of a slab in VASP, in PBEsol and then r²SCAN and then HSE06, with its answer to a field (138 atoms): 1,291 s on 16 vCPUs (AMD EPYC).", "a core hole of a slab in VASP, in PBEsol and then r²SCAN and then HSE06, 10 runs (138 atoms): 622 to 1,131 s each on 16 vCPUs (AMD EPYC, Intel Xeon)."]}